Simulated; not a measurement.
{"formula": "RhCuSb6", "space_group": "C2/m", "property": "relaxed structure and formation energy", "method": {"name": "r²SCAN+rVV10", "program": "dft"}, "notes": ["A learned potential took the relaxation's first steps, and DFT finished it. No distortion of lower symmetry was looked for, except any that an order of spins or orbitals brings, so the crystal may be unstable against one.", "The values with spin–orbit coupling rest on a further run, with no atom moved. All the others leave it out.", "The hull is built from a list of measured and predicted phases of these elements, in the same method. Most of those were relaxed by a learned potential and then loosely by DFT, which in a few left the potential's cell as it was.", "In our tests the cohesive energies of 22 transition metals missed by 0.4 eV per atom on average, and a compound carries its elements' errors in proportion.", "The states at the Fermi level are averaged over about 0.1 eV.", "A label such as Sb1 counts that element's sites, in the structure's order.", "The formation energy is relative to fcc Rh, fcc Cu and rhombohedral Sb.", "Our list of phases has no other structure of this formula, so none was compared."], "structure": {"cell": {"a": 13.166, "b": 9.287, "c": 9.348, "beta": 134.68}, "sites": [["Rh", "4e", 0.25, 0.25, 0], ["Cu", "4f", 0.25, 0.25, 0.5], ["Sb", "4i", 0.1531, 0, 0.3111], ["Sb", "4i", 0.1613, 0, 0.0096], ["Sb", "8j", 0.0015, 0.3444, 0.8444], ["Sb", "8j", 0.1543, 0.158, 0.6568]], "relaxed_in": "r²SCAN+rVV10", "before_relaxation": {"source": "a calculated one from the Alexandria database", "space_group": "C2/m", "cell": {"a": 13.316, "b": 9.393, "c": 9.451, "beta": 134.63}, "sites": [["Rh", "4e", 0.25, 0.25, 0], ["Cu", "4f", 0.25, 0.25, 0.5], ["Sb", "4i", 0.152, 0, 0.3116], ["Sb", "4i", 0.1617, 0, 0.0092], ["Sb", "8j", 0.0018, 0.3435, 0.8447], ["Sb", "8j", 0.155, 0.1577, 0.6576]]}}, "values": {"formation_energy_eV_per_atom": -0.142, "energy_above_hull_meV_per_atom": 76, "cohesive_energy_eV_per_atom": 3.48, "band_gap_eV": 0.0, "states_at_fermi_level_per_eV_per_atom": 0.41, "unenhanced_sommerfeld_coefficient_mJ_per_K2_per_mol_of_atoms": 0.96, "density_g_per_cm3": 7.33, "volume_Å3_per_atom": 25.4, "magnetic_order": "none", "formation_energy_with_spin_orbit_eV_per_atom": -0.139, "band_gap_with_spin_orbit_eV": 0.0, "states_at_fermi_level_with_spin_orbit_per_eV_per_atom": 0.4, "dimensions_of_bonding": 3, "is_polar": false, "nearest_neighbours_Å": {"Rh–Sb": 2.63, "Cu–Sb": 2.64}, "neighbours": {"Rh": "6 Sb at 2.63 Å [octahedron, angles 84 to 96°]", "Cu": "6 Sb (2 at 2.64, 2 at 2.66 and 2 at 2.67 Å) [octahedron, angles 83 to 97°]", "Sb1": "2 Cu at 2.64 Å and 2 Sb at 2.90 and 2.94 Å", "Sb2": "2 Rh at 2.63 Å (124° apart) and 2 Sb at 2.90 and 2.94 Å", "Sb3": "1 Rh at 2.63 Å, 1 Cu at 2.67 Å and 2 Sb at 2.89 and 2.94 Å", "Sb4": "1 Rh at 2.63 Å, 1 Cu at 2.66 Å and 2 Sb at 2.89 and 2.93 Å"}, "lowest_mixture_of_other_formulas": [{"formula": "RhSb3", "space_group": "Im-3", "share_of_atoms": 0.5, "formation_energy_eV_per_atom": -0.436, "structure_is_from": "the Materials Project"}, {"formula": "Sb", "share_of_atoms": 0.375}, {"formula": "Cu", "share_of_atoms": 0.125}], "energy_above_that_mixture_meV_per_atom": 76}, "notes_on_the_results": {"notes": ["No lower state came from starting with parallel or opposed spins."], "on_the_method": {"known_error": "On compounds with a large volume per atom in our tests, it missed measured formation enthalpies by 0.06 eV per atom and volumes by 1.7% on average. Its competing phases and elements may have used any of our builds. Put on one zero, their energies agreed within 0.13 meV per atom in nine of ten, but about one magnetic run in fifty ended in another state."}}, "run_times": {"relaxation_and_ground_state": ["The learned potential PET-MAD, first guess at the structure, which DFT may not use (16 atoms): 11 s on 4 vCPUs (AMD EPYC).", "r²SCAN+rVV10 single point, 13 runs: from 8 s (16 atoms, 100 k-points, light settings) to 79 s (32 atoms, 48 k-points, spin-polarised, light settings) on 16 vCPUs, summing to 5.8 min.", "r²SCAN+rVV10 relaxation, 2 runs (16 atoms): 34 s (6×6×6 k-mesh, 5 steps) and 50 s (105 k-points, 7 steps) on 16 vCPUs (Intel Xeon).", "r²SCAN+rVV10 single point with band energies (16 atoms, 105 k-points, bands at 171 k-points): 48 s on 16 vCPUs (Intel Xeon).", "r²SCAN+rVV10 single point with density of states (16 atoms, 45 k-points, 360-point k-mesh for the density of states): 27 s on 16 vCPUs (Intel Xeon).", "r²SCAN+rVV10+SOC single point with density of states (16 atoms, 45 k-points, 360-point k-mesh for the density of states): 79 s on 16 vCPUs (Intel Xeon).", "Together these used 2.6 vCPU-hours."]}}